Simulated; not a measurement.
{"formula": "Au2MnIn", "space_group": "Fm-3m", "property": "magnetic moments under pressure", "method": {"name": "r²SCAN, from cells of slightly less and more volume with the shape and atoms relaxed, at 0 K", "program": "dft", "known_error": "In our tests of r²SCAN on three strongly magnetic metals, the net moment's fall with pressure was within 12% of the measured one in two of them, but three times too small in YFe₂, and in 29 crystals whose d ln m/d ln V was 1 or more, another meta-GGA found no magnetic order in half, and typically differed by a factor of two in the rest."}, "notes": ["The values leave out spin–orbit coupling.", "The remaining notes are on the crystal's structure and ground state.", "r²SCAN can give a metal moments that are too large, or that the real one lacks, and can choose the wrong order."], "caution": "The crystal's structure or ground state is in some doubt; see the notes after the results.", "structure": {"cell": {"a": 6.604}, "sites": [["Au", "8c", 0.25, 0.25, 0.25], ["Mn", "4a", 0, 0, 0], ["In", "4b", 0.5, 0.5, 0.5]], "relaxed_in": "r²SCAN", "starting_structure": "a calculated one from the Alexandria database"}, "values": {"log_moment_slope_with_log_volume": 0.32, "hydrostatic_bulk_modulus_GPa": 111}, "ground_state": {"method": "r²SCAN", "program": "dft", "energy_above_hull_meV_per_atom": 67, "magnetic_order": "ferromagnetic", "kind_of_order_is_decided_in_this_method": false}, "notes_on_the_results": {"notes": ["With 2% less and more volume (steps of 0.02 in ln V), and the shape and atoms relaxed, in the same magnetic order, the pressure changes by +2.33 and −2.10 GPa, which is a bulk modulus of 111 GPa.", "The integral of the spin density's size, which is 1.18 μB per atom, changes by −0.67% when squeezed and by +0.63% when stretched, so d ln m/d ln V is 0.32. The net moment changes by −0.044 and +0.037 μB per formula unit.", "The remaining notes are on the crystal's structure and ground state.", "The magnetic order is undecided, since the lowest states are too close to rank with confidence."]}, "run_times": {"this_property": ["r²SCAN relaxation in a fixed cell, 3 runs (4 atoms, 14×14×14 k-mesh, spin-polarised, 1 step): 9 to 11 s each on 16 vCPUs (Intel Xeon), summing to 31 s."]}}